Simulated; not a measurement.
{"formula": "PtTe2", "space_group": "Cmcm", "property": "plasma frequency and Fermi velocity", "method": {"name": "r²SCAN+rVV10", "program": "The DFT code and BoltzTraP2 26.3.1", "known_error": "In our tests on 28 metals, its plasma frequencies missed the measured ones by 13% in the median and were mostly too high, most of all in the magnets Fe and FeSn, at 1.7 and 2.6 times the measured."}, "notes": ["BoltzTraP2 interpolated the bands from 1632 irreducible k-points. The sums over the Fermi surface are at 300 K, without spin–orbit coupling. The plasma frequency is Drude's, unscreened. All electrons are taken to have one mean free path λ, which isn't calculated. Correlations that make electrons heavier are left out."], "caution": "Some of these results are doubtful; see the notes after them.", "values": {"plasma_frequency_eV": 5.73, "rms_fermi_velocity_1e5_m_per_s": 9.91, "resistivity_times_mean_free_path_1e-16_ohm_m2": 15.8, "lowest_plasma_frequency_eV": 2.2, "highest_plasma_frequency_eV": 9.27, "resistivity_times_mean_free_path_along_best_axis_1e-16_ohm_m2": 6.37, "resistivity_times_mean_free_path_along_worst_axis_1e-16_ohm_m2": 72.8}, "measured": ["Measured on PtTe2 (P-3m1): plasma energy 3.43 eV (in the basal plane, 10 K, Drude-Lorentz fit to infrared conductivity).", "Measured on PtTe2 (P-3m1): plasma energy 3.43 eV (in the basal plane, at 10 K, from infrared reflectivity, on a single crystal)."], "structure": {"cell": {"a": 3.993, "b": 12.808, "c": 5.81}, "sites": [["Pt", "4c", 0, 0.1675, 0.25], ["Te", "4c", 0, 0.531, 0.25], ["Te", "4c", 0, 0.8049, 0.25]], "relaxed_in": "r²SCAN+rVV10", "starting_structure": "a calculated one from the Alexandria database"}, "ground_state": {"method": "r²SCAN+rVV10", "program": "dft", "energy_above_hull_meV_per_atom": 69, "magnetic_order": "none"}, "notes_on_the_results": {"notes": ["The plasma frequency is 9.27 eV along c, 2.77 along a and 2.20 along b, with a root mean square of 5.73. On their own k-mesh, these sums have 0.32 states per eV and atom at the Fermi level.", "The resistivity times λ is 6.37 × 10⁻¹⁶ Ω m² along c, 50.8 along a and 72.8 along b, with a harmonic mean of 15.8.", "Its free electrons move almost only along one direction. Such a metal often opens a gap by a Peierls distortion, which needs a larger cell or less symmetry than the relaxation allows.", "The remaining notes are on the crystal's structure and ground state.", "The crystal lies 69 meV per atom above another structure of this formula, a measured one (COD 1537197) in space group P-3m1."]}, "run_times": {"this_property": ["r²SCAN+rVV10 single point with band energies (6 atoms, 320 k-points, bands at 99 k-points): 28 s on 4 vCPUs (Intel Xeon).", "r²SCAN+rVV10 single point with band energies, 6 runs (6 atoms, 320 k-points): from 7 s (bands at 240 k-points) to 18 s (bands at 1,632 k-points) on 16 vCPUs (AMD EPYC), summing to 58 s.", "BoltzTraP2, band interpolation and Boltzmann transport, 4 runs (6 atoms): from 6 s (4 bands, 99 irreducible k-points) to 21 s (5 bands, 1,632 irreducible k-points) on 4 vCPUs (AMD EPYC), summing to 42 s.", "Together these used 20 vCPU-minutes."]}}